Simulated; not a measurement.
{"formula": "MgZnTe2", "space_group": "P3m1", "property": "Seebeck coefficient against doping and temperature", "of": {"carriers": "electrons"}, "method": {"name": "Boltzmann equation at a constant relaxation time, on r²SCAN's bands with spin–orbit coupling and without rVV10", "program": "The DFT code and BoltzTraP2 26.3.1", "known_error": "In our only tests with gaps over 1 eV in r²SCAN, on three oxides and TiCoSb, whose gaps reach 2.2 eV, it fell short of all 14 measured coefficients, typically by a third."}, "notes": ["BoltzTraP2 interpolated the bands from 86 k-points that symmetry leaves distinct, and misses further points near the edges by about 1 meV.", "Each mass is that of one parabolic band with as many electrons and the same conductivity or Seebeck coefficient.", "The values without an axis are for grains of all orientations side by side.", "While one sign of carrier conducts, the coefficient depends on how the relaxation time changes with energy, and not on its length. The second set of values has scattering in proportion to the density of states, which in doped crystals missed measurements by more, nearly always falling short, and sometimes had the wrong sign.", "Doping only moves the Fermi level in the static crystal's bands, which is crude at 10²¹ per cm³. Phonon drag and polarons are left out, and whether the crystal can be so doped or so heated isn't calculated.", "The remaining notes are on the crystal's structure and ground state.", "The gap in r²SCAN+rVV10 is typically 20 to 30% too narrow, by our tests.", "With spin–orbit coupling a gap in r²SCAN+rVV10 is usually too narrow, so it needn't be nearer the real one than the gap without."], "caution": "Some of these results are doubtful; see the notes after them.", "values": {"net_doping_per_cm3": [1e+18, 1e+19, 1e+20, 1e+21], "seebeck_coefficient_microvolt_per_K": {"300 K": [-254, -95, -27, null], "600 K": [-346, -165, -59, null], "900 K": [-407, -220, -102, null]}, "seebeck_coefficient_with_scattering_by_density_of_states_microvolt_per_K": {"300 K": [-204, -57, -5, null], "600 K": [-288, -112, -10, null], "900 K": [-340, -154, -20, null]}, "seebeck_coefficient_by_axis_microvolt_per_K": {"a": {"300 K": [-255, -96, -29, null], "600 K": [-348, -167, -61, null], "900 K": [-410, -223, -105, null]}, "c": {"300 K": [-250, -90, -21, null], "600 K": [-338, -156, -49, null], "900 K": [-396, -208, -91, null]}}, "conductivity_over_relaxation_time_1e18_per_ohm_m_s": {"300 K": [0.18, 1.7, 12, null], "600 K": [0.17, 1.6, 12, null], "900 K": [0.15, 1.5, 11, null]}, "conductivity_over_relaxation_time_by_axis_1e18_per_ohm_m_s": {"a": {"300 K": [0.21, 2.0, 15, null], "600 K": [0.2, 1.9, 15, null], "900 K": [0.18, 1.8, 14, null]}, "c": {"300 K": [0.12, 1.1, 6.1, null], "600 K": [0.11, 0.97, 6.0, null], "900 K": [0.092, 0.86, 5.7, null]}}, "undoped_seebeck_coefficient_microvolt_per_K": {"900 K": -622}, "undoped_seebeck_coefficient_with_scattering_by_density_of_states_microvolt_per_K": {"900 K": -900}, "undoped_seebeck_coefficient_by_axis_microvolt_per_K": {"a": {"900 K": -641}, "c": {"900 K": -550}}, "undoped_conductivity_over_relaxation_time_1e18_per_ohm_m_s": {"900 K": 0.00019}, "undoped_conductivity_over_relaxation_time_by_axis_1e18_per_ohm_m_s": {"a": {"900 K": 0.00023}, "c": {"900 K": 0.00012}}, "undoped_carriers_of_each_sign_per_cm3": {"900 K": 1000000000000000.0}, "fermi_level_above_the_conduction_band_bottom_eV": {"300 K": [-0.01, 0.1, 0.4, null], "600 K": [-0.08, 0.07, 0.39, null], "900 K": [-0.17, 0.03, 0.35, null]}, "conductivity_mass_in_electron_masses": {"300 K": [0.16, 0.17, 0.24, null], "600 K": [0.17, 0.18, 0.24, null], "900 K": [0.18, 0.19, 0.25, null]}, "seebeck_mass_in_electron_masses": {"300 K": [0.15, 0.16, 0.2, null], "600 K": [0.16, 0.16, 0.22, null], "900 K": [0.17, 0.18, 0.27, null]}, "highest_power_factor_over_relaxation_time_1e10_W_per_m_K2_s": {"300 K": 1.6, "600 K": 6.2, "900 K": 21}, "doping_at_that_power_factor_per_cm3": {"300 K": 5e+18, "600 K": 2e+20, "900 K": 2e+20}, "seebeck_coefficient_at_that_power_factor_microvolt_per_K": {"300 K": -132, "600 K": -60, "900 K": -103}, "with_a_coefficient_of_at_least_100_microvolt_per_K": {"highest_power_factor_over_relaxation_time_1e10_W_per_m_K2_s": {"600 K": 4.4}, "doping_at_that_power_factor_per_cm3": {"600 K": 2e+19}, "seebeck_coefficient_at_that_power_factor_microvolt_per_K": {"600 K": -133}}, "gap_of_these_bands_eV": 1.6}, "structure": {"cell": {"a": 4.411, "c": 7.3}, "sites": [["Mg", "1a", 0, 0, 0], ["Zn", "1b", "1/3", "2/3", 0.4986], ["Te", "1a", 0, 0, 0.3829], ["Te", "1b", "1/3", "2/3", 0.8605]], "relaxed_in": "r²SCAN+rVV10", "starting_structure": "a calculated one from the Alexandria database"}, "ground_state": {"method": "r²SCAN+rVV10", "program": "dft", "energy_above_hull_meV_per_atom": 27, "magnetic_order": "none"}, "notes_on_the_results": {"notes": ["The bands have a gap of 1.60 eV, against a gap of 1.87 eV without spin–orbit coupling.", "Within 0.3 eV of their bottom, the conduction bands have minima at Γ (one valley).", "The undoped values hang on the gap, and the coefficient above all on the assumption that electrons and holes have the same relaxation time. At 900 K they hold only for a perfect crystal, since a real one's defects can outnumber so few carriers. At 900 K the coefficient can be tens of μV/K off, since the sums count no state over 18 kT from the Fermi level. At 300 and 600 K the gap is too wide for the sums to give them.", "A null Seebeck coefficient at one doping is where the Fermi level would lie over 0.5 eV beyond the gap, which wasn't calculated.", "The highest power factor is sought among the dopings of 10¹⁷ to 10²¹ per cm³ that give the coefficient the carriers' own sign, and leave the Fermi level within 0.5 eV of the gap. At 600 and 900 K it is still rising at one of those limits. At 600 K its coefficient is under 100 μV/K in size, so the carriers' own conduction of heat would leave a poor thermoelectric.", "The remaining notes are on the crystal's structure and ground state.", "Another structure of this formula, one from Alexandria in space group I-42d, lies 11 meV per atom below the crystal."]}, "run_times": {"this_property": ["r²SCAN single point, 2 runs (4 atoms): 7 s (100 k-points) and 7 s (375 k-points) on 4 vCPUs (AMD EPYC).", "r²SCAN single point with band energies, 2 runs (4 atoms, 100 k-points): 6 s (bands at 7 k-points) and 8 s (bands at 68 k-points) on 4 vCPUs (AMD EPYC).", "r²SCAN+SOC single point with band energies, 4 runs (4 atoms, 100 k-points): from 16 s (bands at 6 k-points) to 36 s (bands at 44 k-points) on 4 vCPUs (Intel Xeon), summing to 1.7 min.", "BoltzTraP2, band interpolation and Boltzmann transport (4 atoms, 10 bands, 86 irreducible k-points): 16 s on 4 vCPUs (AMD EPYC).", "BoltzTraP2, band interpolation and search for valleys (4 atoms, 10 bands, 86 irreducible k-points): 11 s on 4 vCPUs (AMD EPYC).", "Together these used 10 vCPU-minutes."]}}